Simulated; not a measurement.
{"formula": "ScGa3N4", "space_group": "Cm", "property": "relaxed structure and formation energy", "method": {"name": "r²SCAN", "program": "dft", "known_error": "On compounds other than oxides and halides in our tests, it missed measured formation enthalpies by 0.06 eV per atom and volumes by 1.6% on average. Its competing phases and elements may have used one too. Put on one zero, their energies agreed within 0.13 meV per atom in nine of ten, but about one magnetic run in fifty ended in another state."}, "notes": ["A learned potential took the relaxation's first steps, and DFT finished it. No distortion of lower symmetry was looked for, except any that an order of spins or orbitals brings, so the crystal may be unstable against one.", "The hull is built from a list of measured and predicted phases of these elements, in the same method. Most of those were relaxed by a learned potential and then loosely by DFT, which in a few left the potential's cell as it was.", "In our tests the cohesive energies of 22 transition metals missed by 0.4 eV per atom on average, and a compound carries its elements' errors in proportion.", "A label such as Ga1 counts that element's sites, in the structure's order.", "The formation energy is relative to hcp Sc (ferromagnetic in r²SCAN, unlike the real metal; the moments lower that metal by about 40 meV per Sc atom), α-Ga and N₂ molecules.", "Our list of phases has no other structure of this formula, so none was compared.", "The gap in r²SCAN is typically 20 to 30% too narrow, by our tests."], "structure": {"cell": {"a": 11.922, "b": 3.263, "c": 5.664, "beta": 118.33}, "sites": [["Sc", "2a", 0, 0, 0], ["Ga", "2a", 0.2433, 0, 0.9038], ["Ga", "2a", 0.4974, 0, 0.4916], ["Ga", "2a", 0.7493, 0, 0.4161], ["N", "2a", 0.057, 0, 0.7067], ["N", "2a", 0.3067, 0, 0.3015], ["N", "2a", 0.5645, 0, 0.242], ["N", "2a", 0.8014, 0, 0.8011]], "relaxed_in": "r²SCAN", "before_relaxation": {"source": "an ordered model of a disordered alloy, made by putting other elements into a structure from the Materials Project or the Crystallography Open Database and relaxing it with the learned potential PET-OMat", "space_group": "Cm", "cell": {"a": 12.054, "b": 3.293, "c": 5.719, "beta": 118.3}, "sites": [["Sc", "2a", 0, 0, 0], ["Ga", "2a", 0.2428, 0, 0.9035], ["Ga", "2a", 0.4971, 0, 0.4912], ["Ga", "2a", 0.7491, 0, 0.4163], ["N", "2a", 0.0564, 0, 0.7076], ["N", "2a", 0.3065, 0, 0.3013], ["N", "2a", 0.5642, 0, 0.2403], ["N", "2a", 0.8023, 0, 0.8024]]}}, "values": {"formation_energy_eV_per_atom": -0.9, "energy_above_hull_meV_per_atom": 135, "cohesive_energy_eV_per_atom": 4.86, "band_gap_eV": 2.58, "gap_is_direct": false, "least_direct_gap_eV": 2.67, "density_g_per_cm3": 5.31, "volume_Å3_per_atom": 12.12, "magnetic_order": "none", "dimensions_of_bonding": 3, "is_polar": true, "nearest_neighbours_Å": {"Ga–N": 1.93, "Sc–N": 2.03}, "neighbours": {"Sc": "4 N (2 at 2.03, 1 at 2.07 and 1 at 2.08 Å), 10 Ga at 3.20 to 3.30 Å and 2 Sc at 3.26 Å [ScN₄ tetrahedron]", "Ga1": "4 N (1 at 1.96, 2 at 1.97 and 1 at 2.01 Å), 9 Ga at 3.20 to 3.30 Å and 3 Sc (1 at 3.20 and 2 at 3.28 Å) [GaN₄ tetrahedron]", "Ga2 and Ga3": "4 N at 1.93 to 2.00 Å [GaN₄ tetrahedron, angles 104 to 113°]", "N1 and N4": "3 Ga at 1.96 to 1.97 Å and 1 Sc at 2.07 to 2.08 Å", "N2": "4 Ga (2 at 1.99, 1 at 2.00 and 1 at 2.01 Å)", "N3": "2 Ga at 1.93 and 1.94 Å and 2 Sc at 2.03 Å"}, "lowest_mixture_of_other_formulas": [{"formula": "GaN", "space_group": "P6_3mc", "share_of_atoms": 0.75, "formation_energy_eV_per_atom": -0.653, "structure_is_from": "the Materials Project"}, {"formula": "ScN", "space_group": "Fm-3m", "share_of_atoms": 0.25, "formation_energy_eV_per_atom": -2.18, "structure_is_from": "the Materials Project"}], "energy_above_that_mixture_meV_per_atom": 135}, "notes_on_the_results": {"notes": ["Through its 4 N, Sc shares corners with 2 Sc (Sc–N–Sc 107°) and 10 Ga. Through their 4 N, Ga1 and Ga3 each share corners with 3 Sc and 9 Ga (Ga–N–Ga 108 to 113°). Through its 4 N, Ga2 shares corners with 4 Sc and 8 Ga (Ga–N–Ga 108 to 113°).", "No moments survive from a start with parallel spins.", "The band gap is indirect, from the zone-boundary point k = (0, 0, 0.5) to Γ. The least direct gap lies at Γ. Here k is in the reciprocal axes of the conventional cell."]}, "run_times": {"relaxation_and_ground_state": ["The learned potential PET-MAD, first guess at the structure, which DFT may not use (8 atoms): 13 s on 4 vCPUs (Intel Xeon).", "r²SCAN single point, 2 runs (8 atoms): 12 s (96 k-points, spin-polarised) and 28 s (384 k-points) on 4 vCPUs.", "r²SCAN relaxation (8 atoms, 96 k-points, 4 steps): 10 s on 4 vCPUs (Intel Xeon 6975P-C).", "r²SCAN single point with band energies, 2 runs (8 atoms, 96 k-points): 10 s (bands at 146 k-points) and 18 s (bands at 10 k-points) on 4 vCPUs.", "Together these used 6.1 vCPU-minutes."]}}